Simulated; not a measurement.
{"formula": "Am", "space_group": "P6_3/mmc", "property": "relaxed structure and formation energy", "method": {"name": "r²SCAN", "program": "dft", "known_error": "On elements in our tests, it missed measured volumes by 1.5% on average."}, "notes": ["DFT took every step of the relaxation. No distortion of lower symmetry was looked for, except any that an order of spins or orbitals brings, so the crystal may be unstable against one.", "The values with spin–orbit coupling rest on a further run, with no atom moved and the spins started along c. All the others leave it out.", "The hull is built from a list of measured and predicted phases of these elements, in the same method. Most of those were relaxed by a learned potential and then loosely by DFT, which in a few left the potential's cell as it was.", "In our tests the cohesive energies of Th to Cm missed by up to 1 eV per atom.", "The density takes Am's mass number as 243.", "The states at the Fermi level are averaged over about 0.1 eV.", "A label such as Am1 counts that element's sites, in the structure's order.", "A partly filled 5f shell has several states in r²SCAN, and a calculation can end in one that is up to 0.1 eV per atom above the lowest, with another gap and another ranking of the magnetic orders. In our tests, r²SCAN's volumes for metals with moments on americium ran from 4 to 15% too large. In our tests against measurement, r²SCAN bound trivalent americium too weakly, by about 0.8 eV for each Am atom, and tetravalent by 0.4. So it can make americium divalent where it really isn't.", "The moments on americium are the spins alone, without the orbital moment. In trivalent americium, the usual kind, the orbital moment cancels the spin, so americium may really have no moment.", "Americium has no stable isotope, so this crystal is radioactive.", "DFT can miss strong correlation in the 5f bands of americium, so the real states at the Fermi level may be quite different.", "r²SCAN can give a metal moments that are too large, or that the real one lacks, and can choose the wrong order."], "caution": "Some of these results are doubtful; see the notes after them.", "values": {"formation_energy_eV_per_atom": 0.0, "energy_above_hull_meV_per_atom": 0, "cohesive_energy_eV_per_atom": 2.29, "band_gap_eV": 0.0, "states_at_fermi_level_per_eV_per_atom": 1.02, "unenhanced_sommerfeld_coefficient_mJ_per_K2_per_mol_of_atoms": 2.4, "density_g_per_cm3": 11.96, "volume_Å3_per_atom": 33.76, "magnetic_order": "antiferromagnetic", "kind_of_order_is_decided_in_this_method": true, "net_moment_μB_per_formula_unit": 0.0, "band_gap_with_spin_orbit_eV": 0.0, "states_at_fermi_level_with_spin_orbit_per_eV_per_atom": 1.58, "dimensions_of_bonding": 3, "is_polar": false, "nearest_neighbours_Å": {"Am–Am": 3.62}, "neighbours": {"Am1": "12 Am (6 at 3.62 and 6 at 3.64 Å) [cuboctahedron]", "Am2": "12 Am (6 at 3.62 and 6 at 3.64 Å) [anticuboctahedron]"}}, "measured": ["Measured at an unlisted temperature: a = 3.474 Å and c = 11.250 Å (Wyckoff, Crystal Structures, volume 1, 1963; COD 9008524). The relaxed volume is 14.8% larger.", "Measurements find no magnetic order (quoted by Bi et al., arXiv:1012.3782, 2010).", "The measured bulk modulus is 30 GPa (quoted by Moore and van der Laan, arXiv:0807.0416, 2008).", "The measured Debye temperature is 121 K, in the low-temperature limit (quoted by KnowledgeDoor's Elements Handbook).", "The measured heat capacity is 25.5 ± 1.5 J/(K·mol of atoms), at 298 K, by low-temperature calorimetry (assessed by Silva et al., 1995).", "The measured standard entropy is 55.4 ± 2 J/(K·mol of atoms), at 298 K, by low-temperature calorimetry (assessed by Silva et al., 1995).", "The measured resistivity is 68.9 μΩ cm, at room temperature (quoted by Wikipedia).", "The measured superconducting critical temperature is 0.79 K (quoted by Bi et al., arXiv:1012.3782, 2010).", "Measured: Sommerfeld coefficient 2 mJ/(K²·mol of atoms) (approximate, specific heat).", "Measured: band gap 0 eV (a metal, no gap).", "Measured: cohesive energy 285 kJ/mol (sublimation enthalpy).", "Measured: cohesive energy 66 kcal/mol (heat of atomization at 298 K).", "Measured: cohesive energy 2.73 eV per atom.", "Measured: density 13.6 g/cm³ (ABAC hexagonal, 298 K).", "Measured: density 13.67 g/cm³ (hc (double hexagonal close-packed)).", "Measured: volume 29.40 Å³/atom (diffraction)."], "structure": {"cell": {"a": 3.639, "c": 11.775}, "sites": [["Am", "2a", 0, 0, 0], ["Am", "2c", "1/3", "2/3", 0.25]], "relaxed_in": "r²SCAN", "before_relaxation": {"source": "a measured one from the Crystallography Open Database", "space_group": "P6_3/mmc", "cell": {"a": 3.474, "c": 11.25}, "sites": [["Am", "2a", 0, 0, 0], ["Am", "2c", "1/3", "2/3", 0.25]]}}, "notes_on_the_results": {"notes": ["Its volume ends 15% larger than in the measured structure from which it began, which is beyond the usual error.", "The formation energy is relative to distorted double hcp Am (antiferromagnetic in r²SCAN, unlike the real metal).", "Another structure of this formula, a measured one (COD 9008461) in space group Fm-3m, lies 5 meV per atom below the crystal, which counts as a tie, and has nearly the same volume.", "The relaxed crystal is itself among the listed phases, and the Materials Project or the COD lists a sample in its space group.", "A non-collinear magnetic order, of which none was calculated, is likely to be lower.", "In its magnetic order, a distortion shifts atoms by up to 0.03 Å, which is averaged out in the structure that is given.", "Spin–orbit coupling's change in the states at the Fermi level is so large that it may come from a sharp peak in the density of states, and is then unreliable."]}, "run_times": {"relaxation_and_ground_state": ["r²SCAN single point, 8 runs (spin-polarised): from 17 s (4 atoms, 300 k-points, light settings) to 2.2 min (8 atoms, 150 k-points, light settings) on 4 vCPUs (AMD EPYC), summing to 7.4 min.", "r²SCAN relaxation (4 atoms, 484 k-points, spin-polarised, 7 steps): 2.5 min on 4 vCPUs (AMD EPYC).", "r²SCAN relaxation, 3 runs (4 atoms, spin-polarised): from 64 s (400 k-points, 5 steps) to 4.2 min (1,944 k-points, 6 steps) on 16 vCPUs, summing to 6.9 min.", "r²SCAN single point with band energies (4 atoms, 1,944 k-points, bands at 202 k-points, spin-polarised): 1.9 min on 16 vCPUs (AMD EPYC).", "r²SCAN single point with density of states (4 atoms, 1,280 k-points, spin-polarised): 75 s on 16 vCPUs (AMD EPYC).", "r²SCAN+SOC single point with density of states (4 atoms, 1,280 k-points): 3.9 min on 16 vCPUs (AMD EPYC).", "Together these used 4.4 vCPU-hours."]}}